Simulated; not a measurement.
{"material": "amorphous Si₃₅Al₂₈B₂₀Mg₁₇ oxide", "nominal_atomic_percent": {"Al": 10.81, "B": 7.72, "Mg": 6.56, "O": 61.39, "Si": 13.51}, "how_its_cells_were_made": "The learned potential PET-MAD-S 1.6 cooled 6 melts of about 98 atoms (starting temperature 3900 to 4400 K) at 110 to 120 K/ps, with its pressure corrected to DFT's, to 45% of their starting temperature, and then to 300 K in a few ps. VASP, in r²SCAN+rVV10 without spin, then relaxed each glass's atoms and volume at 0 K. Springs kept the hot anions from pairing. So fast a quench leaves more disorder than a real glass has, and the composition may really crystallise or unmix.", "cell": "Number 2 of 6. One cell's values scatter about the glass's.", "atoms_in_the_cell": {"Al": 10, "B": 8, "Mg": 6, "O": 59, "Si": 13}, "structure": {"method": "A learned potential's quench, last relaxed in r²SCAN+rVV10 by our DFT code.", "cubic_cell_side_angstrom": 10.681, "positions_angstrom": {"Al": [[5.79, 9.8, 4.71], [9.72, 8.7, 1.6], [10.48, 2.15, 8.27], [6.5, 4.74, 6.36], [6.04, 9.08, 9.15], [10.15, 1.03, 2.19], [0.73, 8.0, 8.44], [4.37, 9.51, 2.13], [9.68, 7.86, 4.9], [1.53, 6.43, 5.79]], "B": [[0.61, 10.28, 7.64], [9.38, 4.02, 6.48], [5.13, 1.61, 2.34], [3.38, 8.34, 9.53], [1.29, 0.79, 4.21], [5.96, 3.28, 8.69], [8.37, 9.69, 3.25], [10.24, 2.5, 4.48]], "Mg": [[7.92, 3.41, 3.76], [10.56, 5.71, 3.08], [4.47, 7.34, 4.92], [1.37, 4.56, 8.27], [5.25, 5.78, 8.9], [8.79, 9.0, 9.31]], "O": [[6.3, 6.37, 7.23], [2.19, 10.67, 4.91], [9.05, 8.42, 3.3], [8.32, 8.41, 0.53], [3.21, 4.79, 9.07], [7.31, 8.71, 7.95], [1.19, 6.57, 7.52], [1.04, 4.4, 2.58], [0.74, 1.93, 4.83], [10.37, 3.72, 7.42], [0.12, 9.14, 5.25], [8.33, 7.53, 5.87], [5.54, 4.08, 7.71], [2.0, 8.7, 9.66], [9.04, 5.36, 0.38], [3.57, 4.07, 3.25], [5.77, 8.97, 1.21], [4.3, 9.16, 9.03], [6.27, 7.44, 9.92], [2.5, 5.01, 5.56], [7.12, 3.97, 1.71], [2.89, 9.17, 1.29], [5.88, 2.18, 3.37], [8.97, 10.39, 2.21], [0.1, 6.51, 4.8], [5.05, 5.37, 5.11], [7.36, 10.03, 4.0], [4.15, 2.86, 5.4], [4.68, 8.84, 3.71], [9.58, 3.5, 5.18], [10.6, 1.85, 0.76], [10.38, 9.49, 8.29], [6.02, 3.95, 9.96], [10.55, 7.07, 1.52], [0.62, 0.89, 7.42], [0.23, 9.59, 0.68], [4.43, 0.51, 2.52], [5.81, 8.46, 5.88], [3.61, 7.03, 9.88], [1.68, 9.41, 7.22], [6.92, 6.53, 1.65], [6.73, 3.2, 5.38], [0.91, 0.43, 2.98], [7.12, 10.4, 9.66], [1.05, 2.8, 9.36], [2.04, 0.58, 10.48], [5.17, 2.26, 1.13], [1.07, 5.63, 10.24], [2.52, 7.88, 5.33], [6.37, 2.0, 8.56], [7.61, 2.01, 0.17], [8.27, 4.7, 6.74], [3.15, 5.36, 1.13], [2.44, 2.87, 1.01], [9.46, 2.14, 3.4], [5.53, 0.63, 5.52], [10.09, 7.35, 9.51], [8.71, 5.2, 3.1], [8.97, 1.43, 8.7]], "Si": [[7.01, 7.73, 6.71], [7.56, 1.25, 9.41], [10.33, 6.34, 0.07], [2.49, 4.14, 2.04], [5.54, 2.13, 5.0], [2.74, 5.67, 10.3], [1.69, 9.29, 5.56], [8.01, 5.34, 1.68], [1.77, 9.76, 0.33], [3.78, 4.34, 4.84], [6.45, 3.04, 0.58], [6.79, 7.85, 0.73], [1.37, 2.05, 0.1]]}}, "density": {"method": "The volume that VASP's r²SCAN+rVV10 gave after the learned potential's quench.", "known_error": "It was 4% from the measured density (root mean square) in 45 oxide glasses and dense films.", "g_per_cm3": 2.47}, "thermal_conductivity": {"method": "Calculated by the harmonic theory of Allen and Feldman, in r²SCAN+rVV10 without spin, by our plane-wave PAW DFT code. That relaxed the cell's atoms again at its volume, to 0.003 eV/Å, and found its force constants by perturbation theory, at 500 eV and Γ. They were interpolated to 4×4×4 wavevectors, with the long-ranged forces of the Born charges. A mode's diffusivity sums its couplings to the others by the heat flux, and we gave that sum's delta function a Gaussian's standard deviation of 1.6 meV, which is four spacings of the lower half of the modes. The modes have Bose–Einstein statistics, and the structure is frozen at every temperature. Anharmonicity, the long free paths of sound waves, any electrons' heat and a film's interfaces are left out.", "known_error": "It usually reads low, and it failed its check on films. For about 55 bulk oxide glasses at room temperature, it gave a median 0.8 of the measured value, and 0.65 to 1.1 for eight in ten. About a quarter of those were measured as diffusivities, which we multiplied by our own heat capacities. For 19 oxide and nitride films the median was 0.8 too, but that range was 0.5 to 1.6, and it predicted the changes between one laboratory's films no better than assuming none. In–Zn and In–Ga–Zn oxides read 0.45 to 0.75, and no oxide of Hf or Zr could be checked. Other temperatures are nearly unchecked, and the cold values can be much lower still, as Si₃N₄'s was at 100 K.", "at_300_k_w_per_m_k": 0.886, "along_x_y_and_z_at_300_k_w_per_m_k": [0.829, 0.981, 0.848], "by_temperature_w_per_m_k": {"100 K": 0.424, "150 K": 0.605, "200 K": 0.731, "250 K": 0.821, "300 K": 0.886, "400 K": 0.972, "500 K": 1.02, "600 K": 1.06}}, "dielectric_response": {"method": "Perturbation theory in r²SCAN+rVV10 by our DFT code, on a shifted 2×2×2 mesh, with the ions' part from the harmonic modes at Γ. One soft mode can dominate that part in a cell.", "known_error": "These weren't themselves checked against measurements. In 356 oxide cells both constants were a median 2% above those of a method in VASP, whose static constant erred by about 25% against measured oxides. That one was 1.6 to 1.8 times too high for five of nine films with much La or Zr, and only 0.4 to 0.6 of the four highest measured constants, those of Nb₂O₅, SrTa₂O₆, LaLuO₃ and a bismuth borate.", "electronic_dielectric_constant": 2.37, "static_dielectric_constant": 5.53, "mean_born_charges_e": {"Al": 2.7, "B": 2.12, "Mg": 2.05, "O": -1.63, "Si": 3.08}}, "run_times": ["r²SCAN+rVV10 relaxation, perturbation theory with a field and Allen–Feldman sums in our DFT code (96 atoms): 464 s on 16 vCPUs (AMD EPYC)."]}